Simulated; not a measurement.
{"formula": "BiTaO4", "space_group": "Pnna", "property": "relaxed structure and ground state", "method": {"name": "PBEsol", "program": "dft", "in_general": "The crystal is relaxed with density functional theory in a plane-wave PAW code, using PBEsol, a GGA functional, with spin. DFT starts from a learned potential's guess (PET-MAD or PET-OMat) where that lies near the starting structure, and from the starting structure too where the guess goes far. A few collinear magnetic orders are tried wherever a moment survives, and the relaxation keeps the starting symmetry unless such an order lowers it. All this is at 0 K, for perfectly ordered crystals, without zero-point energy, spin–orbit coupling, a Hubbard U or long-range dispersion forces.", "caveats": ["Spin–orbit coupling, which is left out, may narrow this gap. In our tests on 266 insulators with bismuth, pooled over methods from PBE and r²SCAN to hybrids and G₀W₀, it took 0.45 eV off the gap in the median, and up to 1.7."]}, "values": {"volume_Å3_per_atom": 13.76, "density_g_per_cm3": 9.13, "formation_energy_eV_per_atom": -2.281, "band_gap_eV": 3.03, "least_direct_gap_eV": 3.07, "magnetic_order": "none"}, "structure": {"cell": {"a": 5.653, "b": 11.751, "c": 4.97}, "sites": [["Bi", "4c", 0.25, 0, 0.2245], ["Ta", "4d", 0.634, 0.25, 0.25], ["O", "8e", 0.0829, 0.0979, 0.9132], ["O", "8e", 0.1452, 0.6947, 0.0071]], "relaxed_in": "PBEsol", "starting_structure": "a measured one from the Crystallography Open Database", "before_relaxation": {"space_group": "Pnna", "cell": {"a": 5.638, "b": 11.773, "c": 4.961}, "sites": [["Bi", "4c", 0.25, 0, 0.2208], ["Ta", "4d", 0.6371, 0.25, 0.25], ["O", "8e", 0.081, 0.093, 0.906], ["O", "8e", 0.136, 0.697, 0.037]]}}, "measured": ["Measured at an unlisted temperature: a = 5.638 Å, b = 11.773 Å and c = 4.961 Å (Lee et al., Journal of Solid State Chemistry 174, 310, 2003; COD 1532721). The relaxed volume is 0.3% larger. In the measured cell, the relaxed fractional coordinates put every atom within 0.16 Å of its measured place."], "notes_on_the_results": {"notes": ["Relaxed BiTaO₄: space group Pnna, 24 atoms in the primitive cell, 13.76 Å³ per atom, 9.13 g/cm³", "Neighbours: Bi has 6 O (2 at 2.15, 2 at 2.31 and 2 at 2.71 Å). Ta has 6 O (2 at 1.90, 2 at 1.98 and 2 at 2.09 Å) [TaO₆ octahedron, angles 81 to 98°]. O1 has 1 Ta at 1.98 Å and 2 Bi at 2.15 and 2.31 Å. O2 has 2 Ta at 1.90 and 2.09 Å (141° apart) and 1 Bi at 2.71 Å. The shortest Bi–Bi distance is 3.60 Å, Bi–Ta 3.65 Å and Ta–Ta 3.76 Å.", "DFT ends in this structure both from the starting structure and from a learned potential's guess.", "Formation energy: −2.281 eV per atom, from rhombohedral Bi (space group R-3m), bcc Ta (space group Im-3m) and O₂ molecules.", "Magnetism: no moments survive from a start with parallel spins.", "Band gap (PBEsol): 3.03 eV, indirect, from Γ to a point near k = (0.2, 0, 0). At their nearest, the two edges' k-points lie 0.22 Å⁻¹ apart. The least direct gap is 3.07 eV, at Γ. Spin–orbit coupling, which is left out, may narrow this gap. In our tests on 266 insulators with bismuth, pooled over methods from PBE and r²SCAN to hybrids and G₀W₀, it took 0.45 eV off the gap in the median, and up to 1.7. Here k is in the reciprocal axes of the conventional cell."]}, "run_times": {"this_calculation": ["PBEsol single point, 3 runs (24 atoms): from 31 s (120 k-points) to 34 s (24 k-points, spin-polarised) on 4 vCPUs (Intel Xeon), summing to 98 s.", "PBEsol relaxation, 2 runs (24 atoms, 8 steps): 62 s (16 k-points) and 75 s (24 k-points) on 4 vCPUs (Intel Xeon).", "PBEsol single point with band energies (24 atoms, 24 k-points, bands at 71 k-points): 9 s on 16 vCPUs (AMD EPYC).", "PBEsol single point with band energies (24 atoms, 24 k-points, bands at 16 k-points): 16 s on 4 vCPUs (Intel Xeon).", "Together these used 19 vCPU-minutes."]}}